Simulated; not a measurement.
{"formula": "Nb2Fe3Co", "space_group": "R-3m", "property": "magnetic moments under pressure", "method": {"name": "r²SCAN, from cells of slightly less and more volume with the shape and atoms relaxed, at 0 K", "program": "dft", "known_error": "In our tests of r²SCAN on three strongly magnetic metals, the net moment's fall with pressure was within 12% of the measured one in two of them, but three times too small in YFe₂, and in 29 crystals whose d ln m/d ln V was 1 or more, another meta-GGA found no magnetic order in half, and typically differed by a factor of two in the rest."}, "notes": ["The remaining notes are on the crystal's structure and ground state.", "r²SCAN puts the magnetic metals Cr, Fe and Co too low in energy beside many of their compounds, so one that has been made can seem unstable, most of all where that element is among its competing phases.", "r²SCAN can give a metal moments that are too large, or that the real one lacks, and can choose the wrong order."], "values": {"log_moment_slope_with_log_volume": 1.23, "hydrostatic_bulk_modulus_GPa": 177}, "structure": {"cell": {"a": 4.89, "c": 11.837}, "sites": [["Nb", "6c", 0, 0, 0.3747], ["Fe", "9d", 0.5, 0, 0.5], ["Co", "3a", 0, 0, 0]], "relaxed_in": "r²SCAN", "starting_structure": "a calculated one from the Alexandria database"}, "ground_state": {"method": "r²SCAN", "program": "dft", "energy_above_hull_meV_per_atom": 59, "magnetic_order": "ferromagnetic"}, "notes_on_the_results": {"notes": ["With 2% less and more volume (steps of 0.02 in ln V), and the shape and atoms relaxed, in the same magnetic order, the pressure changes by +3.68 and −3.41 GPa, which is a bulk modulus of 177 GPa. Each 1% of volume changes a by 0.36% and c by 0.28%.", "The integral of the spin density's size, which is 1.83 μB per atom, changes by −2.56% when squeezed and by +2.34% when stretched, so d ln m/d ln V is 1.23. The net moment changes by −0.222 and +0.189 μB per formula unit.", "The remaining notes are on the crystal's structure and ground state.", "Another structure of this formula, one from Alexandria in space group P6_3/mmc, lies 7 meV per atom below the crystal."]}, "run_times": {"this_property": ["r²SCAN relaxation in a fixed cell, 5 runs (6 atoms, 10×10×10 k-mesh, spin-polarised): from 13 s (1 step) to 25 s (3 steps) on 16 vCPUs (Intel Xeon), summing to 94 s."]}}